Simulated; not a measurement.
{"formula": "LaAc2CuS5", "space_group": "Cmc2_1", "property": "relaxed structure and formation energy", "method": {"name": "r²SCAN", "program": "dft", "known_error": "On compounds other than oxides and halides in our tests, it missed measured formation enthalpies by 0.06 eV per atom and volumes by 1.6% on average."}, "notes": ["A learned potential took the relaxation's first steps, and DFT finished it. No distortion of lower symmetry was looked for, except any that an order of spins or orbitals brings, so the crystal may be unstable against one.", "The values with spin–orbit coupling rest on a further run, with no atom moved. All the others leave it out.", "The hull is built from a list of measured and predicted phases of these elements, in the same method. Most of those were relaxed by a learned potential and then loosely by DFT, which in a few left the potential's cell as it was.", "In our tests the cohesive energies of 22 transition metals missed by 0.4 eV per atom on average, and a compound carries its elements' errors in proportion.", "A label such as Ac1 counts that element's sites, in the structure's order.", "Our list of phases has no other structure of this formula, so none was compared.", "Actinium has no stable isotope, so this crystal is radioactive.", "r²SCAN puts Cu's and Ag's filled d levels too high, so such a compound's gap is typically 0.6 to 1.1 eV too narrow, and can close."], "caution": "Some of these results are doubtful; see the notes after them.", "structure": {"cell": {"a": 4.128, "b": 17.108, "c": 12.567}, "sites": [["La", "4a", 0, 0.1751, 0], ["Cu", "4a", 0, 0.4535, 0.3909], ["Ac", "4a", 0, 0.112, 0.6645], ["Ac", "4a", 0, 0.1234, 0.3182], ["S", "4a", 0, 0.0127, 0.973], ["S", "4a", 0, 0.2968, 0.6604], ["S", "4a", 0, 0.3196, 0.3374], ["S", "4a", 0, 0.3432, 0.9918], ["S", "4a", 0, 0.4902, 0.7242]], "relaxed_in": "r²SCAN", "before_relaxation": {"source": "a calculated one from the Alexandria database", "space_group": "Cmc2_1", "cell": {"a": 4.126, "b": 17.102, "c": 12.558}, "sites": [["La", "4a", 0, 0.1757, 0], ["Cu", "4a", 0, 0.4534, 0.3913], ["Ac", "4a", 0, 0.1128, 0.6654], ["Ac", "4a", 0, 0.1223, 0.3189], ["S", "4a", 0, 0.0129, 0.9749], ["S", "4a", 0, 0.2976, 0.6608], ["S", "4a", 0, 0.3186, 0.3372], ["S", "4a", 0, 0.3437, 0.9924], ["S", "4a", 0, 0.4905, 0.7236]]}}, "values": {"formation_energy_eV_per_atom": -2.15, "energy_above_hull_meV_per_atom": 18, "cohesive_energy_eV_per_atom": 5.44, "band_gap_eV": 0.26, "gap_is_direct": false, "least_direct_gap_eV": 0.31, "density_g_per_cm3": 6.11, "volume_Å3_per_atom": 24.65, "magnetic_order": "none", "formation_energy_with_spin_orbit_eV_per_atom": -2.146, "band_gap_with_spin_orbit_eV": 0.27, "least_direct_gap_with_spin_orbit_eV": 0.31, "dimensions_of_bonding": 3, "is_polar": true, "nearest_neighbours_Å": {"Cu–S": 2.31, "La–S": 2.8, "Ac–S": 3.03}, "neighbours": {"La": "6 S at 2.80 to 2.92 Å, 2 Cu at 3.31 Å and 1 Ac at 4.10 Å [LaS₆ octahedron, angles 82 to 104°]", "Cu": "4 S (1 at 2.31, 2 at 2.38 and 1 at 2.39 Å) and 2 La at 3.31 Å [CuS₄ tetrahedron, angles 98 to 120°]", "Ac1": "8 S at 3.03 to 3.22 Å", "Ac2": "8 S at 3.03 to 3.36 Å, 2 Cu at 3.68 Å and 1 La at 4.10 Å", "S1": "2 Cu at 2.38 Å (120° apart), 1 La at 2.80 Å and 2 Ac at 3.03 and 3.22 Å", "S2": "2 La at 2.92 Å and 3 Ac (1 at 3.16 and 2 at 3.17 Å)", "S3": "1 Cu at 2.39 Å, 2 La at 2.91 Å and 3 Ac (2 at 3.22 and 1 at 3.36 Å)", "S4": "1 La at 2.88 Å and 4 Ac (2 at 3.06 and 2 at 3.09 Å)", "S5": "1 Cu at 2.31 Å and 4 Ac (2 at 3.03 and 2 at 3.07 Å)"}, "lowest_mixture_of_other_formulas": [{"formula": "Ac2S3", "space_group": "Pnma", "share_of_atoms": 0.556, "formation_energy_eV_per_atom": -2.536, "structure_is_by_analogy": true}, {"formula": "LaCuS2", "space_group": "Pnma", "share_of_atoms": 0.444, "formation_energy_eV_per_atom": -1.706, "structure_is_from": "our own calculations"}], "energy_above_that_mixture_meV_per_atom": 18}, "notes_on_the_results": {"notes": ["With a gap as narrow as this crystal's, r²SCAN can put the wrong valley lowest, as it does in Ge.", "Through its 6 S, La shares edges with 2 La, 2 Cu and 6 Ac, and corners with 6 Ac. Through its 4 S, Cu shares edges with 2 La and 4 Ac, and corners with 2 Cu (Cu–S–Cu 120°) and 3 Ac. Through its 8 S, Ac1 shares faces with 3 Ac, edges with 3 La, 2 Cu and 3 Ac, and corners with 3 La, 2 Cu and 4 Ac. Through its 8 S, Ac2 shares faces with 3 Ac, edges with 3 La, 2 Cu and 3 Ac, and corners with 3 La, 1 Cu and 4 Ac.", "The formation energy is relative to double hcp La, fcc Cu, fcc Ac and orthorhombic S₈.", "No moments survive from a start with parallel spins.", "The band gap is indirect, from Γ to the zone-boundary point k = (0, 1, 0). The least direct gap lies at the zone-boundary point k = (0, 1, 0). Here k is in the reciprocal axes of the conventional cell.", "Spin–orbit coupling changes the gap by at most a third, and on average narrows the direct gaps by under a third of the least one, so the bands are taken not to be inverted by it."]}, "run_times": {"relaxation_and_ground_state": ["The learned potential PET-MAD, first guess at the structure, which DFT may not use (18 atoms): 19 s on 4 vCPUs (AMD EPYC).", "r²SCAN single point, 4 runs (18 atoms, 24 k-points): from 61 s (light settings) to 3.1 min (spin-polarised) on 4 vCPUs (Intel Xeon), summing to 7.4 min.", "r²SCAN single point, 2 runs (18 atoms): 39 s (120 k-points) and 86 s (160 k-points) on 16 vCPUs (Intel Xeon).", "r²SCAN relaxation (18 atoms, 81 k-points, 7 steps): 11 min on 16 vCPUs (Intel Xeon).", "r²SCAN single point with band energies (18 atoms, 81 k-points, bands at 84 k-points): 2.1 min on 16 vCPUs (Intel Xeon).", "r²SCAN single point with band energies (18 atoms, 81 k-points, bands at 8 k-points): 2.8 min on 4 vCPUs (Intel Xeon).", "r²SCAN+SOC single point with band energies, 2 runs (18 atoms, 24 k-points): 4.3 min (bands at 12 k-points) and 19 min (with a search for the band edges over many further k-points) on 16 vCPUs (Intel Xeon).", "Together these used 11 vCPU-hours."]}}